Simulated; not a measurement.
{"material": "amorphous B₅₃P₂₆Si₂₁ oxide", "nominal_atomic_percent": {"B": 18.5, "O": 65.1, "P": 9.08, "Si": 7.33}, "how_its_cells_were_made": "The learned potential PET-MAD-S 1.6 cooled 6 melts of about 102 atoms (starting temperature 3300 to 4100 K) at 91 to 110 K/ps, with its pressure corrected to DFT's, to 45% of their starting temperature, and then to 300 K in a few ps. VASP, in r²SCAN+rVV10 without spin, then relaxed each glass's atoms and volume at 0 K. Springs kept the hot anions from pairing. So fast a quench leaves more disorder than a real glass has, and the composition may really crystallise or unmix.", "cell": "Number 4 of 6. One cell's values scatter about the glass's.", "atoms_in_the_cell": {"B": 19, "O": 67, "P": 9, "Si": 8}, "structure": {"method": "A learned potential's quench, last relaxed in r²SCAN+rVV10 by our DFT code.", "cubic_cell_side_angstrom": 10.771, "positions_angstrom": {"B": [[7.21, 4.87, 8.12], [4.22, 8.11, 1.42], [6.92, 5.46, 1.67], [2.83, 4.21, 10.15], [2.07, 1.61, 5.69], [7.74, 7.1, 8.87], [7.77, 8.32, 4.74], [1.45, 1.5, 8.11], [10.15, 4.73, 5.14], [2.94, 8.53, 5.42], [6.98, 6.09, 4.05], [8.11, 0.41, 7.39], [6.07, 1.5, 6.52], [1.04, 3.12, 3.95], [7.84, 4.8, 5.77], [9.35, 6.08, 1.73], [1.24, 9.74, 4.09], [8.71, 8.34, 1.19], [6.43, 8.05, 0.14]], "O": [[1.71, 4.53, 9.46], [8.23, 5.48, 1.32], [2.61, 8.77, 6.79], [0.91, 3.21, 2.58], [0.24, 10.32, 4.95], [7.4, 8.09, 1.14], [3.02, 8.87, 9.36], [6.77, 8.79, 5.5], [3.04, 0.64, 5.75], [0.77, 2.17, 9.08], [1.95, 5.33, 6.75], [6.72, 7.76, 9.65], [7.66, 7.27, 3.89], [1.87, 5.28, 1.45], [3.76, 5.19, 10.4], [2.04, 0.32, 8.45], [8.87, 4.45, 4.89], [1.38, 1.95, 6.8], [5.22, 0.41, 9.63], [5.95, 5.41, 0.75], [1.47, 10.43, 2.96], [7.43, 7.38, 7.47], [3.39, 6.97, 5.37], [8.57, 0.72, 2.64], [9.01, 0.82, 8.55], [3.47, 9.16, 1.9], [9.05, 0.27, 6.21], [6.55, 5.4, 2.99], [0.4, 9.24, 9.31], [5.14, 8.84, 7.62], [9.18, 9.64, 0.99], [9.64, 7.41, 1.56], [3.68, 6.71, 7.89], [7.51, 9.98, 7.76], [4.75, 0.68, 3.77], [4.3, 4.86, 6.3], [7.04, 0.14, 0.64], [4.09, 9.32, 4.99], [5.44, 0.34, 6.15], [9.04, 8.93, 4.71], [9.32, 3.18, 9.44], [5.17, 8.41, 0.5], [10.63, 4.55, 8.03], [7.2, 2.06, 9.86], [9.08, 7.66, 9.18], [4.13, 3.95, 1.98], [4.01, 6.81, 1.83], [10.42, 5.86, 5.99], [9.26, 1.21, 0.23], [5.46, 2.1, 0.78], [2.98, 2.94, 10.68], [7.72, 5.66, 9.06], [5.44, 2.74, 6.28], [7.94, 4.42, 7.05], [0.01, 3.87, 0.37], [1.83, 2.16, 4.46], [10.31, 5.28, 2.35], [6.82, 5.55, 5.31], [7.26, 1.52, 7.09], [0.45, 4.04, 4.76], [1.85, 8.62, 4.52], [3.71, 3.14, 8.1], [0.59, 6.98, 8.02], [5.87, 4.4, 8.21], [10.15, 8.9, 6.91], [3.22, 1.21, 1.79], [1.8, 10.43, 0.33]], "P": [[4.81, 3.7, 7.34], [8.51, 0.25, 1.28], [8.74, 1.83, 9.64], [4.34, 0.08, 5.03], [0.67, 4.47, 1.64], [0.5, 5.67, 7.26], [3.35, 6.05, 6.56], [6.09, 1.11, 10.56], [9.8, 9.82, 5.72]], "Si": [[2.58, 10.49, 1.75], [0.3, 3.66, 9.47], [1.83, 9.96, 9.58], [4.34, 5.37, 1.12], [3.89, 2.54, 1.19], [10.33, 8.25, 8.42], [6.67, 8.76, 7.15], [3.66, 8.41, 7.96]]}}, "density": {"method": "The volume that VASP's r²SCAN+rVV10 gave after the learned potential's quench.", "known_error": "It was 4% from the measured density (root mean square) in 45 oxide glasses and dense films.", "g_per_cm3": 2.37}, "thermal_conductivity": {"method": "Calculated by the harmonic theory of Allen and Feldman, in r²SCAN+rVV10 without spin, by our plane-wave PAW DFT code. That relaxed the cell's atoms again at its volume, to 0.003 eV/Å, and found its force constants by perturbation theory, at 500 eV and Γ. They were interpolated to 4×4×4 wavevectors, with the long-ranged forces of the Born charges. A mode's diffusivity sums its couplings to the others by the heat flux, and we gave that sum's delta function a Gaussian's standard deviation of 1.8 meV, which is four spacings of the lower half of the modes. The modes have Bose–Einstein statistics, and the structure is frozen at every temperature. Anharmonicity, the long free paths of sound waves, any electrons' heat and a film's interfaces are left out.", "known_error": "It usually reads low, and it failed its check on films. For about 55 bulk oxide glasses at room temperature, it gave a median 0.8 of the measured value, and 0.65 to 1.1 for eight in ten. About a quarter of those were measured as diffusivities, which we multiplied by our own heat capacities. For 19 oxide and nitride films the median was 0.8 too, but that range was 0.5 to 1.6, and it predicted the changes between one laboratory's films no better than assuming none. In–Zn and In–Ga–Zn oxides read 0.45 to 0.75, and no oxide of Hf or Zr could be checked. Other temperatures are nearly unchecked, and the cold values can be much lower still, as Si₃N₄'s was at 100 K.", "at_300_k_w_per_m_k": 0.759, "along_x_y_and_z_at_300_k_w_per_m_k": [0.828, 0.819, 0.63], "by_temperature_w_per_m_k": {"100 K": 0.362, "150 K": 0.502, "200 K": 0.609, "250 K": 0.692, "300 K": 0.759, "400 K": 0.858, "500 K": 0.926, "600 K": 0.973}}, "dielectric_response": {"method": "Perturbation theory in r²SCAN+rVV10 by our DFT code, on a shifted 2×2×2 mesh, with the ions' part from the harmonic modes at Γ. One soft mode can dominate that part in a cell.", "known_error": "These weren't themselves checked against measurements. In 356 oxide cells both constants were a median 2% above those of a method in VASP, whose static constant erred by about 25% against measured oxides. That one was 1.6 to 1.8 times too high for five of nine films with much La or Zr, and only 0.4 to 0.6 of the four highest measured constants, those of Nb₂O₅, SrTa₂O₆, LaLuO₃ and a bismuth borate.", "electronic_dielectric_constant": 2.34, "static_dielectric_constant": 4.4, "mean_born_charges_e": {"B": 2.37, "O": -1.56, "P": 3.54, "Si": 3.44}}, "run_times": ["r²SCAN+rVV10 relaxation, perturbation theory with a field and Allen–Feldman sums in our DFT code (103 atoms): 418 s on 16 vCPUs (AMD EPYC)."]}